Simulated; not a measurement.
{"formula": "In4SnTe5", "space_group": "I4/mmm", "property": "optical response and colour of a metal", "method": {"name": "r²SCAN+rVV10", "program": "dft", "known_error": "In our tests on 21 metals, its reflectance near 633 nm missed the measured one by 4 percentage points in the median, but by 19 to 28 in copper, TiN and AuAl₂, and in an earlier test by 38 in VN."}, "notes": ["The spectrum is that of independent particles, without local fields or spin–orbit coupling. The free electrons' damping isn't calculated, but taken as 0.1 eV. The transitions between bands are smeared by 0.1 eV, and their lifetimes, which would smooth peaks and dips, are left out.", "A reflectance is a flat surface's at normal incidence, and the colour is that of its mirror reflection in daylight. They and ε are means over polarisations. The film is free-standing and has that mean ε, and the sunlight is AM1.5G. The sphere is far smaller than the wavelength, and a value for a range is a mean over photon energy. The dip is the lowest clear local minimum from 390 to 750 nm, and its place is only rough.", "The lowest plasmon is taken as the first energy at which ε₁ rises through zero with an ε₂ under 2, or under 5 if that zero is sharp. The strongest peak of energy loss can lie far higher. Over 8 eV ε₁ often grazes zero, so the plasmon can be many eV wide, and another zero could have counted. Its energy hasn't been tested against measurement."], "structure": {"cell": {"a": 4.402, "c": 31.04}, "sites": [["In", "4e", 0, 0, 0.2004], ["In", "4e", 0, 0, 0.3991], ["Sn", "2a", 0, 0, 0], ["Te", "2b", 0, 0, 0.5], ["Te", "4e", 0, 0, 0.101], ["Te", "4e", 0, 0, 0.2997]], "relaxed_in": "r²SCAN+rVV10", "starting_structure": "a calculated one from the Alexandria database"}, "values": {"unscreened_plasma_energy_of_free_electrons_eV": 5.01, "least_unscreened_plasma_energy_over_polarisations_eV": 4.95, "polarisation_of_plasmon_and_onset": "none, as they are those of the mean ε", "lowest_plasmon_eV": 14.15, "interband_onset_eV": null, "reflectance_percent": {"450 nm": 59, "550 nm": 53, "633 nm": 42, "650 nm": 39}, "permittivity_at_633_nm": {"ε1": 13, "ε2": 13}, "dip_in_reflectance": {"wavelength_nm": 740, "reflectance_percent": 31}, "interband_ε2": {"0.5 eV": 44, "0.75 eV": 32, "1 eV": 13, "1.25 eV": 7.5, "1.5 eV": 7.5, "2 eV": 14, "3 eV": 17, "5 eV": 5.6}, "colour_CIELAB": {"L*": 77, "a*": -7, "b*": -7, "C*": 10}, "sunlight_absorbed_by_an_opaque_piece_percent": 42, "daylight_through_a_10_nm_film_percent": 19, "width_of_hyperbolic_range_eV": 0.0, "absorption_of_a_small_sphere_in_water_um2_per_um3": {"400 to 700 nm": 11, "700 to 1350 nm": 10}, "mean_interband_ε2_from_800_to_2500_nm": 17}, "ground_state": {"method": "r²SCAN+rVV10", "program": "dft", "energy_above_hull_meV_per_atom": 47, "magnetic_order": "none"}, "notes_on_the_results": {"notes": ["The free electrons' plasma energy is 5.01 eV (4.9 across c and 5.1 along c). The mean ε₁ first rises through zero at 1.56 eV, but with an ε₂ of 8.0 that is too damped to count as a plasmon. The lowest zero that is sharp, or has little loss, is the plasmon at 14.15 eV. By axis, the lowest plasmons are: none under 8 eV (a zero at 1.56 eV is too damped) across c and 1.56 eV along c.", "Up to 8 eV, the mean ε₂ of the transitions between bands has local peaks of 28 at 2.4 eV and 5.7 at 6.6 eV. It is already over 1 at 0.3 eV, the lowest energy that is looked at, so no onset is given. A clear window, in which it stays under 1 just above the plasmon, is looked for only where the plasmon lies under 5 eV.", "At 633 nm, depending on the polarisation, it reflects 43% across c and 40% along c, a contrast of 2 points by the unrounded values.", "Between 0.5 and 5 eV, a small sphere of it in water absorbs with its most prominent peak at 1.49 eV, where its cross-section for each volume is 21 μm² per μm³ and ε is −2.7 + 4.7i for the polarisation that absorbs most. By 5 eV that cross-section has risen further, to 93. The sphere's plasmon needs ε₁ near −3.5 and a small ε₂."]}, "run_times": {"this_property": ["r²SCAN+rVV10 single point with independent-particle optics (10 atoms, 200 k-points, 157 bands, k·p interpolation between the k-points): 1.9 min on 4 vCPUs (AMD EPYC)."]}}